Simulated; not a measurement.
{"formula": "MgNiP2O7", "space_group": "P-1", "property": "altermagnetism and spin splitting", "method": {"name": "r²SCAN+U (U = 2.4 eV on Ni)", "program": "dft", "known_error": "Its classing of a given order agreed with a second analysis for all 137 antiferromagnets in our tests, so it is as sure as the calculated order and structure."}, "notes": ["The remaining notes are on the crystal's structure and ground state.", "In our tests on oxides of divalent Mn or Ni, the gap in r²SCAN with a U was mostly too narrow, by up to 1.8 eV.", "r²SCAN+U can choose the wrong magnetic order, or give one to a crystal that really has none."], "values": {"is_altermagnet": false, "largest_spin_moment_within_a_sphere_μB": 1.71}, "structure": {"cell": {"a": 6.217, "b": 6.414, "c": 6.775, "alpha": 80.74, "beta": 65.23, "gamma": 80.4}, "sites": [["Mg", "2i", 0.206, 0.1472, 0.365], ["Ni", "2i", 0.407, 0.3204, 0.6954], ["P", "2i", 0.141, 0.6265, 0.1996], ["P", "2i", 0.2642, 0.8324, 0.7483], ["O", "2i", 0.096, 0.9293, 0.6409], ["O", "2i", 0.0992, 0.7618, 0.9915], ["O", "2i", 0.1145, 0.3468, 0.6238], ["O", "2i", 0.2277, 0.4005, 0.1428], ["O", "2i", 0.308, 0.7422, 0.24], ["O", "2i", 0.4199, 0.6371, 0.6424], ["O", "2i", 0.4326, 0.9871, 0.7384]], "relaxed_in": "r²SCAN+U (U = 2.4 eV on Ni)", "starting_structure": "a calculated one from the Materials Project"}, "ground_state": {"method": "r²SCAN+U", "program": "dft", "energy_above_hull_meV_per_atom": 34, "magnetic_order": "antiferromagnetic"}, "notes_on_the_results": {"notes": ["In the calculated order, spins are parallel out to 3.16 Å, and opposed in all of the Ni–Ni pairs at 4.96 Å and in all at 5.44 Å. The real crystal's pattern can be another.", "It isn't an altermagnet, since a translation takes one spin's atoms to the other's, which makes the two spins' bands the same at every k-point. None of the orders that were searched is one.", "The remaining notes are on the crystal's structure and ground state.", "Another structure of this formula, one from the Materials Project in space group P-1 too but with its atoms arranged differently, lies 29 meV per atom below the crystal."]}}